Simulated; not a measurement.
{"formula": "PbSO4", "space_group": "Pnma", "property": "surface energy and band edges", "of": {"face": "(1 0 1)", "termination": "Pb, with 2 O at 0.49 Å beneath it as cut"}, "method": {"name": "r²SCAN on a slab, with HSE06 for the band edges that are marked so", "program": "dft", "known_error": "In our tests on ten faces, ionisation energies were on average 0.4 eV off in HSE06 and 0.8 in r²SCAN, and up to 1.1 and 1.7 too low (MgO), and seven faces' affinities 0.3 and 0.4 eV off on average, and up to 0.9 and 1.2; the surface energy is untested."}, "notes": ["The cut breaks 16.8 Pb–O (2.59 to 2.96 Å) bonds per nm², for the two new faces together.", "The slab is bare and stoichiometric. A learned potential (PET-OMat) chose its cut and starting positions, from which r²SCAN relaxed it, with its middle held. A reconstruction may have been missed.", "The remaining notes are on the crystal's structure and ground state.", "The gap in r²SCAN is typically 20 to 30% too narrow, by our tests.", "With spin–orbit coupling a gap in r²SCAN is usually too narrow, so it needn't be nearer the real one than the gap without."], "values": {"surface_energy_J_per_m2": 0.31, "ionisation_energy_eV": 6.66, "electron_affinity_eV": 1.96, "ionisation_energy_hse06_eV": 7.28, "electron_affinity_hse06_eV": 1.69, "gap_at_face_eV": 4.69, "tensile_surface_stress_averaged_over_directions_N_per_m": 0.2, "outer_atoms_move_out_from_slab_middle_A": {"Pb": -0.37}}, "structure": {"cell": {"a": 8.456, "b": 5.417, "c": 6.983}, "sites": [["Pb", "4c", 0.1914, 0.25, 0.1696], ["S", "4c", 0.065, 0.25, 0.6822], ["O", "4c", 0.1957, 0.25, 0.5408], ["O", "4c", 0.4087, 0.25, 0.9081], ["O", "8d", 0.0815, 0.0264, 0.806]], "relaxed_in": "r²SCAN", "starting_structure": "a measured one from the Crystallography Open Database", "slab": {"atoms": 72, "thickness_A": 16.2, "surface_cell": {"a": 5.42, "b": 10.97, "gamma": 90.0}}}, "ground_state": {"method": "r²SCAN", "program": "dft", "energy_above_hull_meV_per_atom": 0, "magnetic_order": "none"}, "notes_on_the_results": {"notes": ["The values leave out spin–orbit coupling, which takes the crystal's gap from 4.69 to 4.14 eV, and can move both band edges."]}, "run_times": {"this_property": ["The learned potential PET-OMat, first guess at the structure, which DFT may not use (24 atoms): 17 s on 4 vCPUs (AMD EPYC).", "The learned potential PET-OMat, screening and relaxations of candidate slabs, 4 runs: from 4.8 min (at most 128 atoms, 1 face) to 17 min (at most 128 atoms, 12 faces) on 16 vCPUs, summing to 35 min.", "r²SCAN relaxation in a fixed cell, 4 runs (6 k-points, cell with vacuum): from 42 s (72 atoms, 7 steps) to 93 s (144 atoms, 10 steps) on 16 vCPUs, summing to 3.9 min.", "r²SCAN relaxation in a fixed cell, 4 runs (6 k-points, cell with vacuum): from 51 s (72 atoms, 7 steps) to 2.1 min (48 atoms, 8 steps) on 4 vCPUs, summing to 5.0 min.", "r²SCAN single point, 6 runs (cell with vacuum): from 14 s (48 atoms, 6 k-points) to 77 s (144 atoms, 6 k-points) on 16 vCPUs, summing to 3.5 min.", "r²SCAN single point, 9 runs: from 9 s (24 atoms, 48 k-points) to 83 s (48 atoms, 12 k-points, cell with vacuum) on 4 vCPUs, summing to 5.3 min.", "r²SCAN single point with band energies, 4 runs (cell with vacuum): from 56 s (72 atoms, 8 k-points, bands at 18 k-points) to 2.0 min (72 atoms, 12 k-points, bands at 22 k-points) on 16 vCPUs, summing to 6.3 min.", "r²SCAN single point with band energies (24 atoms, 24 k-points, bands at 1 k-point): 11 s on 4 vCPUs (Intel Xeon 6975P-C).", "HSE06 single point with band energies (24 atoms, 24 k-points, bands at 3 k-points): 14 s on 16 vCPUs (AMD EPYC).", "HSE06 single point, 4 runs (cell with vacuum): from 31 s to 2.1 min (both of those: 48 atoms, 6 k-points) on 16 vCPUs, summing to 5.7 min.", "Together these used 15 vCPU-hours.", "These runs were for 4 cuts of its faces together."]}}